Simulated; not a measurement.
{"formula": "Li3Ni2F7", "space_group": "Cmc2_1", "property": "relaxed structure and formation energy", "method": {"name": "r²SCAN+U (U = 2.4 eV on Ni)", "program": "dft", "known_error": "On oxides and halides with a U in our tests, it missed measured formation enthalpies by 0.03 eV per atom and volumes by 1% on average. Its competing phases and elements may have used any of our builds. Put on one zero, their energies agreed within 0.13 meV per atom in nine of ten, but about one magnetic run in fifty ended in another state."}, "notes": ["A learned potential took the relaxation's first steps, and DFT finished it. No distortion of lower symmetry was looked for, except any that an order of spins or orbitals brings, so the crystal may be unstable against one.", "The hull is built from a list of measured and predicted phases of these elements, in the same method. Most of those were relaxed by a learned potential and then loosely by DFT, which in a few left the potential's cell as it was.", "The energies of the metals with a U, and of O₂, F₂ and Cl₂, each have a shift that is fitted to measured formation enthalpies.", "In our tests on fluorides of Cr and Co, the method favoured the metal's higher valence by about 0.2 eV per metal atom, which bears on the energy above the hull.", "A label such as Li1 counts that element's sites, in the structure's order.", "The formation energy is relative to bcc Li, Ni's fitted energy and F₂'s fitted energy.", "In our tests on five chlorides and bromides, the gap in r²SCAN with a U was up to 1.5 eV too narrow. We have tested no fluoride, whose gap may be several eV too narrow.", "r²SCAN+U can choose the wrong magnetic order, or give one to a crystal that really has none."], "values": {"formation_energy_eV_per_atom": -2.72, "energy_above_hull_meV_per_atom": 25, "band_gap_eV": 5.19, "gap_is_direct": true, "least_direct_gap_eV": 5.19, "density_g_per_cm3": 3.8, "volume_Å3_per_atom": 9.88, "magnetic_order": "antiferromagnetic", "kind_of_order_is_decided_in_this_method": true, "net_moment_μB_per_formula_unit": 0.0, "dimensions_of_bonding": 3, "is_polar": true, "nearest_neighbours_Å": {"Li–F": 1.9, "Ni–F": 1.98}, "neighbours": {"Li1": "8 F (4 at 1.91 to 2.07 and 4 at 2.68 to 2.70 Å)", "Li2": "6 F (4 at 1.90 to 1.99 and 2 at 2.46 to 2.61 Å)", "Ni": "6 F at 1.98 to 2.04 Å [NiF₆ octahedron, angles 85 to 95°]", "F1": "2 Li at 1.93 and 2.07 Å and 2 Ni at 2.04 Å", "F2": "3 Li (1 at 1.91, 1 at 2.46 and 1 at 2.70 Å) and 2 Ni at 1.99 and 2.01 Å", "F3": "3 Li (1 at 1.93, 1 at 2.61 and 1 at 2.68 Å) and 2 Ni at 1.98 and 2.00 Å", "F4": "3 Li (2 at 1.90 and 1 at 1.99 Å) and 1 Ni at 2.00 Å"}, "shortest_distances_of_other_pairs_Å": {"Li–Ni": 2.92, "Li–Li": 3.06, "Ni–Ni": 3.63}, "lowest_mixture_of_other_formulas": [{"formula": "LiF", "space_group": "Fm-3m", "share_of_atoms": 0.5, "formation_energy_eV_per_atom": -3.182, "structure_is_from": "the Materials Project"}, {"formula": "NiF2", "space_group": "P4_2/mnm", "share_of_atoms": 0.5, "formation_energy_eV_per_atom": -2.309, "structure_is_from": "the Materials Project"}], "energy_above_that_mixture_meV_per_atom": 25}, "structure": {"cell": {"a": 17.853, "b": 5.11, "c": 5.198}, "sites": [["Li", "4a", 0, 0.2427, 0], ["Li", "8b", 0.2031, 0.2775, 0.0867], ["Ni", "8b", 0.1048, 0.2481, 0.5342], ["F", "4a", 0, 0.1143, 0.622], ["F", "8b", 0.075, 0.4139, 0.2023], ["F", "8b", 0.1373, 0.0832, 0.8609], ["F", "8b", 0.2081, 0.3764, 0.4556]], "relaxed_in": "r²SCAN+U (U = 2.4 eV on Ni)", "before_relaxation": {"source": "a calculated one from the Alexandria database", "space_group": "Cmc2_1", "cell": {"a": 18.105, "b": 5.196, "c": 5.26}, "sites": [["Li", "4a", 0, 0.2426, 0], ["Li", "8b", 0.2025, 0.2791, 0.0862], ["Ni", "8b", 0.1048, 0.248, 0.5353], ["F", "4a", 0, 0.1172, 0.6209], ["F", "8b", 0.0755, 0.416, 0.2045], ["F", "8b", 0.1362, 0.0821, 0.8616], ["F", "8b", 0.2078, 0.3728, 0.4567]]}}, "notes_on_the_results": {"notes": ["Through its 8 F, Li1 shares faces with 2 Ni, edges with 4 Li and 4 Ni, and corners with 6 Li and 2 Ni. Through its 6 F, Li2 shares a face with 1 Ni, edges with 1 Li and 2 Ni, and corners with 10 Li (Li–F–Li 106 to 142°) and 2 Ni. Through its 6 F, Ni shares faces with 2 Li, edges with 4 Li, and corners with 3 Li and 5 Ni (Ni–F–Ni 131 to 133°).", "Learned potentials relaxed some other structures of this formula and put them higher, and DFT didn't calculate them. The nearest is in space group I4/mmm, and is estimated to lie about 210 meV per atom higher.", "The relaxed crystal is itself among the listed phases, one from Alexandria.", "Occupations of the d shells' natural orbitals, out of 1 for each spin, with U = 2.4 eV on Ni: Ni, majority 1.00 × 5 and minority 1.00 × 3, 0.11, 0.10.", "The band gap is direct, at Γ."]}, "run_times": {"relaxation_and_ground_state": ["The learned potential PET-OMat, first guess at the structure, which DFT may not use (24 atoms): 15 s on 4 vCPUs (AMD EPYC).", "r²SCAN+U single point, 8 runs (24 atoms): from 15 s (40 k-points, spin-polarised, light settings) to 51 s (48 k-points, spin-polarised) on 4 vCPUs, summing to 4.0 min.", "r²SCAN+U single point, 17 runs (spin-polarised): from 7 s (48 atoms, 18 k-points, light settings) to 27 s (48 atoms, 24 k-points, light settings) on 16 vCPUs, summing to 3.9 min.", "r²SCAN+U relaxation (24 atoms, 48 k-points, spin-polarised, 6 steps): 29 s on 16 vCPUs (Intel Xeon).", "r²SCAN+U single point with band energies, 2 runs (24 atoms, 200 k-points, spin-polarised): 35 s (bands at 5 k-points) and 42 s (bands at 106 k-points) on 16 vCPUs.", "Together these used 1.8 vCPU-hours."]}}